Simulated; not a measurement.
{"formula": "CoCu14In", "space_group": "Amm2", "property": "relaxed structure and formation energy", "method": {"name": "r²SCAN", "program": "dft", "known_error": "On magnetic metals in our tests, it missed measured formation enthalpies by 0.08 eV per atom and volumes by 2% on average. Its competing phases and elements may have used any of our builds. Put on one zero, their energies agreed within 0.13 meV per atom in nine of ten, but about one magnetic run in fifty ended in another state."}, "notes": ["A learned potential took the relaxation's first steps, and DFT finished it. No distortion of lower symmetry was looked for, except any that an order of spins or orbitals brings, so the crystal may be unstable against one.", "The hull is built from a list of measured and predicted phases of these elements, in the same method. Most of those were relaxed by a learned potential and then loosely by DFT, which in a few left the potential's cell as it was.", "In our tests the cohesive energies of 22 transition metals missed by 0.4 eV per atom on average, and a compound carries its elements' errors in proportion.", "The states at the Fermi level are averaged over about 0.1 eV.", "A label such as Cu1 counts that element's sites, in the structure's order.", "Our list of phases has no other structure of this formula, so none was compared.", "r²SCAN puts the magnetic metals Cr, Fe and Co too low in energy beside many of their compounds, so one that has been made can seem unstable, most of all where that element is among its competing phases. In our tests, the formation energies of CoSb, Co₂P, Zr₂Co, HfCo₂, FeGe, FeSi and Cr₃Si lay about 0.1 to 0.2 eV per atom above measured ones, but those of Pt's alloys with Cr or Fe (CrPt₃, FePt, FePt₃ and Fe₃Pt) lay about as far below.", "r²SCAN can give a metal moments that are too large, or that the real one lacks, and can choose the wrong order."], "structure": {"cell": {"a": 8.409, "b": 5.149, "c": 8.887}, "sites": [["Co", "2a", 0, 0, 0], ["Cu", "2b", 0.5, 0, 0.1584], ["Cu", "2b", 0.5, 0, 0.6579], ["Cu", "4c", 0.2507, 0, 0.8253], ["Cu", "4c", 0.2575, 0, 0.3217], ["Cu", "4d", 0, 0.2495, 0.246], ["Cu", "4e", 0.5, 0.2505, 0.4074], ["Cu", "8f", 0.2586, 0.2438, 0.0763], ["In", "2a", 0, 0, 0.4962]], "relaxed_in": "r²SCAN", "before_relaxation": {"source": "a guess, made by putting other elements into a known structure and scaling its cell", "space_group": "Amm2", "cell": {"a": 8.494, "b": 5.131, "c": 9.042}, "sites": [["Co", "2a", 0, 0, 0], ["Cu", "2b", 0.5, 0, 0.1722], ["Cu", "2b", 0.5, 0, 0.6715], ["Cu", "4c", 0.2501, 0, 0.8369], ["Cu", "4c", 0.2509, 0, 0.3353], ["Cu", "4d", 0, 0.25, 0.2502], ["Cu", "4e", 0.5, 0.2492, 0.4219], ["Cu", "8f", 0.2509, 0.2475, 0.0863], ["In", "2a", 0, 0, 0.5008]]}}, "values": {"formation_energy_eV_per_atom": 0.063, "energy_above_hull_meV_per_atom": 70, "cohesive_energy_eV_per_atom": 3.79, "band_gap_eV": 0.0, "states_at_fermi_level_per_eV_per_atom": 0.31, "unenhanced_sommerfeld_coefficient_mJ_per_K2_per_mol_of_atoms": 0.72, "density_g_per_cm3": 9.18, "volume_Å3_per_atom": 12.03, "magnetic_order": "antiferromagnetic", "kind_of_order_is_decided_in_this_method": true, "net_moment_μB_per_formula_unit": 0.0, "dimensions_of_bonding": 3, "is_polar": true, "nearest_neighbours_Å": {"Cu–Cu": 2.5, "Co–Cu": 2.54, "Cu–In": 2.57}, "neighbours": {"Co": "10 Cu (2 at 2.54, 6 at 2.60 and 2 at 2.62 Å) and 2 In at 2.57 Å [anticuboctahedron]", "Cu1, Cu2 and Cu6": "12 Cu at 2.50 to 2.58 Å [anticuboctahedron]", "Cu3": "11 Cu (4 at 2.56, 3 at 2.57 and 4 at 2.58 Å) and 1 Co at 2.62 Å [cuboctahedron]", "Cu4": "11 Cu at 2.50 to 2.62 Å and 1 In at 2.66 Å [cuboctahedron]", "Cu5": "2 Co at 2.54 and 2.60 Å, 2 In at 2.57 Å and 8 Cu at 2.57 to 2.65 Å [anticuboctahedron]", "Cu7": "10 Cu at 2.50 to 2.65 Å, 1 Co at 2.60 Å and 1 In at 2.64 Å [cuboctahedron]", "In": "10 Cu (4 at 2.57, 4 at 2.64 and 2 at 2.66 Å) and 2 Co at 2.57 Å [anticuboctahedron]"}, "lowest_mixture_of_other_formulas": [{"formula": "Cu", "share_of_atoms": 0.729}, {"formula": "Cu7In3", "space_group": "P-1", "share_of_atoms": 0.208, "formation_energy_eV_per_atom": -0.038, "structure_is_from": "the Materials Project"}, {"formula": "Co", "share_of_atoms": 0.062}], "energy_above_that_mixture_meV_per_atom": 70}, "notes_on_the_results": {"notes": ["The formation energy is relative to ferromagnetic fcc Co (lower in r²SCAN than its usual form), fcc Cu and tetragonal In."]}, "run_times": {"relaxation_and_ground_state": ["The learned potential PET-OMat, first guess at the structure, which DFT may not use (16 atoms): 10 s on 4 vCPUs (AMD EPYC).", "r²SCAN single point, 2 runs (16 atoms): 59 s (180 k-points, light settings) and 65 s (48 k-points, spin-polarised) on 4 vCPUs (Intel Xeon).", "r²SCAN single point, 9 runs (spin-polarised): from 32 s (16 atoms, 180 k-points, light settings) to 6.5 min (32 atoms, 96 k-points, light settings) on 16 vCPUs, summing to 22 min.", "r²SCAN relaxation, 3 runs (spin-polarised): from 1.7 min (16 atoms, 180 k-points, 5 steps) to 7.1 min (32 atoms, 540 k-points, 4 steps) on 16 vCPUs (Intel Xeon), summing to 12 min.", "r²SCAN single point with band energies (32 atoms, 540 k-points, bands at 128 k-points, spin-polarised): 12 min on 16 vCPUs (Intel Xeon).", "Together these used 12 vCPU-hours."]}}